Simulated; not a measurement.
{"step": "Ru(CH3)(CO)* → Ru(CH3)* + CO*", "face": "Ru(0001)", "about": "Part of a network of reactions for the thermal atomic layer deposition of Ru on itself. The slab was cut from the crystal at rev-vdW-DF2's lattice (a = 2.711, c = 4.276 Å), and is 6.4 Å thick, with its lowest 50% of atoms held. In rev-vdW-DF2's tests of this slab with Cl, CO and an adatom, a finer k-mesh than the energies' moved an energy of adsorption by up to 0.01 eV (0.5%), a wider cell (where the site was the same) by 0.01 eV (0.6%), and more held layers by 0.07 eV (3.3%), where the percentages are of those energies' mean size.", "method": "Plane-wave PAW DFT in our DFT code. rev-vdW-DF2 made the structures and vibrations, from starts that learned potentials proposed, and r²SCAN+rVV10, optB88-vdW and RPBE are single points on those structures. optB88-vdW is close kin to rev-vdW-DF2, so their agreement shows little, and RPBE has no dispersion, so it binds large fragments too weakly. A star marks what is adsorbed. Each fragment is alone in its cell on a clean face, where a film that grows is crowded and rough. Energies are electronic, with no zero-point energy unless they say so. The slab is Ru64, with its lowest 32 atoms held, in a cell of 1.02 nm² by 25 Å, with a dipole correction. Its k-mesh is 2×2 shifted for structures and 3×3 shifted for energies, which are extrapolated from a Gaussian smearing of 0.2 eV. Each energy had a search for lower electronic states. rev-vdW-DF2's also tested for a magnet, and the other methods have spin only where it found one. Wavenumbers are with the slab held still, so by the reduced mass the stretch of a bond to one of its atoms is too low, by up to about half where that atom is much the lighter. Reactants and products are each at their lowest found, and apart, from runs that aren't among those timed here. Atoms count as bonded within 1.22 times the sum of their covalent radii plus 0.1 Å, and hollows of different stacking aren't told apart.", "search": "The learned potential PET-MAD began 18 scans and 40 guesses with the bonds half made, and refined the lowest, which it also tried at 24 other places. Another learned potential climbed from 32 copies of the lowest tops. DFT tried 2 of the lowest paths, and a lower one may exist. Moves between sites and conformers are taken to be faster than the step. One calculator jumped between all these structures, which is the likely cause of any warning on its trajectory's energy.", "known_errors": ["Against 15 barriers of small molecules on Ru, Rh, Ir and NiAl, derived from measurements (three are those of functionals that match molecular beams, one of them RPBE), the mean absolute error was 0.41 eV (46% of the mean size) in rev-vdW-DF2, 0.50 (55%) in r²SCAN+rVV10, 0.35 (39%) in optB88-vdW and 0.16 (18%) in RPBE. On average rev-vdW-DF2 put the 7 from the gas 0.56 eV (77%) too low, the 5 splittings on the surface 0.29 eV (31%) too low and the 3 recombinations 0.28 eV (22%) too high. In rev-vdW-DF2, 29 differences between them of over 0.2 eV (0.87 on average) were 58% off, and 86% had the right sign. So rev-vdW-DF2 missed our pass mark (0.2 eV and 25%, with differences under 50% off and 85% right in sign). RPBE met it. Trends between faces are barely tested. No measured case had a halogen, a precursor or a large ligand, or was on Mo or a silicide.", "In all 26 whole reactions that were checked against tabulated enthalpies (of metal halides, carbonyls and RuO₄), all four methods put the way from the gaseous precursor to the film too far uphill, by a mean 1.6 to 1.9 eV a molecule (47% to 57% of the mean size). Their spread doesn't show this error, and how it's shared among the steps is unknown.", "A random 162 steps were searched again on PET-MAD alone, about three times as hard and from another seed. In rev-vdW-DF2 its top was over 0.1 eV lower (about 14% of a typical barrier) in 24, and that much higher in 11. Only 10 of the lower ones were converged saddles that lead to the products, and those were at most 0.5 eV lower.", "As a test of the program alone, VASP made r²SCAN+rVV10 single points on the same structures for 1099 steps of smaller fragments without spin. Its barriers differed from our DFT code's by a mean 0.004 eV (0.6% of their mean size), and by at most 0.03."], "outcome": "The top is a saddle that was converged on DFT's forces, with a negative curvature along its mode. DFT relaxations from its two sides gave the structures before and after it. Those could stop at 0.05 eV/Å, so either may be a shelf and no true minimum.", "reaction_energy_eV": {"rev-vdW-DF2": -0.11, "r²SCAN+rVV10": -0.13, "optB88-vdW": -0.13, "RPBE": -0.23, "range": "0.12 eV, 80% of their mean size (0.02 eV without RPBE)", "signs": "agree"}, "in_rev-vdW-DF2": {"apart": {"Ru(CH3)(CO)*": "Ru to 3 Ru; C to 1 Ru", "Ru(CH3)*": "Ru to 3 Ru", "CO*": "C to 1 Ru"}, "along_the_path": {"before": {"eV_against_the_top_on_the_structures_mesh": -0.31, "parting_Ru1–C6_Å": 2.06, "bonded": "Ru to 3 Ru; C to 1 Ru"}, "top": {"eV_against_the_top_on_the_structures_mesh": 0.0, "parting_Ru1–C6_Å": 2.96, "bonded": "Ru to 3 Ru; C to 1 Ru"}, "after": {"eV_against_the_top_on_the_structures_mesh": -0.13, "parting_Ru1–C6_Å": 3.4, "bonded": "Ru to 3 Ru; C to 3 Ru"}}, "at_the_top": {"bonds_to_the_slab_Å": {"Ru1–Ru(s)": [2.33, 2.34, 2.6], "C6–Ru(s)": [1.9]}, "own_bonds_Å": {"Ru1–C2": 2.04, "C2–H3": 1.1, "C2–H4": 1.1, "C2–H5": 1.1, "C6–O7": 1.17}, "bader_charge_e": -0.29, "bader_charges_e": {"Ru1": 0.25, "C2": -0.28, "H3": 0.02, "H4": 0.03, "H5": 0.03, "C6": 0.75, "O7": -1.1}, "work_function_eV": {"clean": 5.3, "with_it": 5.12}, "d_band_centre_of_the_bonded_atoms_when_clean_eV": -1.46, "largest_move_of_a_slab_atom_Å": 0.18, "wavenumbers_cm-1": "71i 38 50 56 69 147 150 201 254 347 418 504 530 542 1091 1341 1356 1862 2900 2986 3023", "structure_Å": "Ru1 0.00 0.00 1.80; C2 0.67 0.34 3.70; H3 -0.15 0.89 4.21; H4 0.81 -0.66 4.16; H5 1.60 0.92 3.74; C6 -2.59 -1.44 1.80; O7 -2.95 -1.62 2.90; Ru(s) -1.74 -1.01 0.15; Ru(s) 1.16 -1.02 0.05; Ru(s) -0.30 1.52 0.05"}}, "run_times": ["a search for a fragment's poses with the learned potential PET-MAD (71 atoms): 1,246 s on 16 vCPUs (Intel Xeon).", "a search for a step's saddles with the learned potential PET-MAD (71 atoms): 1,045 s on 16 vCPUs (AMD EPYC).", "rev-vdW-DF2 search for a saddle and its ends in our DFT code, with the learned potential PET-MAD choosing the steps, 2 runs (71 atoms): 411 to 4,124 s each on 16 vCPUs (AMD EPYC, Intel Xeon).", "rev-vdW-DF2 relaxation of a slab in our DFT code (64 atoms): 29 s on 16 vCPUs (AMD EPYC).", "rev-vdW-DF2 single point on a slab in our DFT code, with a search for lower electronic states, 3 runs (64 to 71 atoms): 18 to 319 s each on 16 vCPUs (AMD EPYC).", "r²SCAN+rVV10 single point on a slab in our DFT code, with a search for lower electronic states, 2 runs (64 to 71 atoms): 115 to 148 s each on 16 vCPUs (AMD EPYC).", "optB88-vdW single point on a slab in our DFT code, with a search for lower electronic states, 2 runs (64 to 71 atoms): 35 to 53 s each on 16 vCPUs (AMD EPYC).", "RPBE single point on a slab in our DFT code, with a search for lower electronic states, 2 runs (64 to 71 atoms): 31 to 52 s each on 16 vCPUs (AMD EPYC).", "searches for saddles and their ends with a learned potential, and not DFT (71 atoms): 50 s on one shared H100.", "rev-vdW-DF2 force constants of an adsorbate by finite differences in our DFT code, 2 runs (71 atoms): 409 to 410 s each on 16 vCPUs (AMD EPYC, Intel Xeon)."]}